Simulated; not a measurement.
{"formula": "FrScPuSe5", "space_group": "Cmcm", "property": "relaxed structure and formation energy", "method": {"name": "r²SCAN+rVV10", "program": "dft", "known_error": "On compounds of Pa to Cm in our tests, with or without rVV10, it missed over 50 measured formation enthalpies by 0.07 to 0.08 eV per atom and 147 volumes by 2.2% on average."}, "notes": ["DFT took every step of the relaxation. No distortion of lower symmetry was looked for, except any that an order of spins or orbitals brings, so the crystal may be unstable against one.", "The values with spin–orbit coupling rest on a further run, with no atom moved and the spins started along c. All the others leave it out. With Pa to Cm we haven't tested the coupling's effect on the formation energy against measurement, and it can differ much between functionals and between programs.", "The hull is built from a list of measured and predicted phases of these elements, in the same method. Most of those were relaxed by a learned potential and then loosely by DFT, which in a few left the potential's cell as it was.", "The density takes Pu's mass number as 244.", "A label such as Se1 counts that element's sites, in the structure's order.", "Our list of phases has no other structure of this formula, so none was compared.", "Nearly all the compounds of Fr from which the hull is built are copies of like elements' compounds, so a missing competing phase is likelier than usual.", "A partly filled 5f shell has several states in r²SCAN, and a calculation can end in one that is up to 0.1 eV per atom above the lowest, with another gap and another ranking of the magnetic orders.", "The moments on plutonium are the spins alone, without the orbital moment, which opposes the spin and is usually as large or larger. The real moments on plutonium, and their order, may be quite different, or they may vanish. With five 5f electrons plutonium's real moment is about 1 μB at most, and with six it is zero, so a larger spin here doesn't mean a larger real moment.", "Francium and plutonium have no stable isotopes, so this crystal is radioactive.", "r²SCAN+rVV10 can choose the wrong magnetic order, or give one to a crystal that really has none."], "caution": "Some of these results are doubtful; see the notes after them.", "values": {"formation_energy_eV_per_atom": -1.572, "energy_above_hull_meV_per_atom": 0, "band_gap_eV": 0.37, "gap_is_direct": true, "least_direct_gap_eV": 0.37, "density_g_per_cm3": 6.46, "volume_Å3_per_atom": 29.14, "magnetic_order": "antiferromagnetic", "kind_of_order_is_decided_in_this_method": true, "net_moment_μB_per_formula_unit": 0.0, "formation_energy_with_spin_orbit_eV_per_atom": -1.581, "band_gap_with_spin_orbit_eV": 0.43, "dimensions_of_bonding": 3, "is_polar": false, "nearest_neighbours_Å": {"Se–Se": 2.35, "Sc–Se": 2.69, "Pu–Se": 2.89, "Fr–Se": 3.66}, "neighbours": {"Fr": "11 Se at 3.66 to 4.22 Å and 2 Fr at 4.03 Å", "Sc": "6 Se (2 at 2.69 and 4 at 2.72 Å) [ScSe₆ octahedron, angles 84 to 96°]", "Pu": "8 Se (2 at 2.89, 2 at 2.90 and 4 at 2.94 Å)", "Se1": "2 Sc at 2.69 Å, 2 Pu at 2.89 Å and 1 Fr at 3.92 Å", "Se2": "1 Se at 2.35 Å, 2 Pu at 2.94 Å and 3 Fr (2 at 3.84 and 1 at 4.22 Å)", "Se3": "2 Sc at 2.72 Å, 1 Pu at 2.90 Å and 2 Fr at 3.66 Å"}, "lowest_mixture_of_other_formulas": [{"formula": "Pu2Se5", "space_group": "P4_2/nmc", "share_of_atoms": 0.372, "formation_energy_eV_per_atom": -1.448, "structure_is_by_analogy": true}, {"formula": "FrSc5Se8", "space_group": "C2/m", "share_of_atoms": 0.35, "formation_energy_eV_per_atom": -1.972, "structure_is_by_analogy": true}, {"formula": "Fr2Se3", "space_group": "Cmc2_1", "share_of_atoms": 0.203, "formation_energy_eV_per_atom": -0.955, "structure_is_by_analogy": true}, {"formula": "FrPuSe2", "space_group": "P6_3/mmc", "share_of_atoms": 0.075, "formation_energy_eV_per_atom": -1.785, "structure_is_by_analogy": true}], "energy_above_that_mixture_meV_per_atom": -15}, "structure": {"cell": {"a": 4.032, "b": 21.655, "c": 10.678}, "sites": [["Fr", "4c", 0, 0.1642, 0.25], ["Sc", "4a", 0, 0, 0], ["Pu", "4c", 0, 0.3874, 0.25], ["Se", "4c", 0, 0.9833, 0.25], ["Se", "8f", 0, 0.1951, 0.6399], ["Se", "8f", 0, 0.416, 0.515]], "relaxed_in": "r²SCAN+rVV10", "before_relaxation": {"source": "a guess, made by putting other elements into another crystal's structure, with its cell estimated from like compounds, by learned potentials and a fit to DFT's volumes", "space_group": "Cmcm", "cell": {"a": 4.056, "b": 21.842, "c": 10.83}, "sites": [["Fr", "4c", 0, 0.1631, 0.25], ["Sc", "4a", 0, 0, 0], ["Pu", "4c", 0, 0.3866, 0.25], ["Se", "4c", 0, 0.9829, 0.25], ["Se", "8f", 0, 0.1973, 0.6409], ["Se", "8f", 0, 0.4161, 0.5147]]}}, "notes_on_the_results": {"notes": ["Through its 6 Se, Sc shares edges with 2 Sc and 4 Pu, and corners with 2 Sc (Sc–Se–Sc 165°). Through its 8 Se, Pu shares faces with 2 Pu, and edges with 4 Sc. That count leaves out Fr.", "The formation energy is relative to bcc Fr (a calculated form, as the solid has never been made), hcp Sc (ferromagnetic in r²SCAN+rVV10, unlike the real metal; the moments lower that metal by about 40 meV per Sc atom), distorted δ-Pu (not its usual form, antiferromagnetic in r²SCAN+rVV10, unlike the real metal) and trigonal Se.", "The relaxed crystal is itself among the listed phases, one built by analogy with a form of CsScUSe₅.", "In its magnetic order, a distortion strains the crystal by up to 0.8% and shifts atoms by up to 0.07 Å, which is averaged out in the structure that is given. Before that averaging, Pu has 8 Se at 2.88 to 2.96 Å.", "Its gap is called direct or indirect in the zone of the magnetic cell, which is twice as large as the crystal's primitive cell and folds its bands. r²SCAN puts the filled 5f levels of plutonium too high and the empty ones too low, so the real gap may be much wider than r²SCAN's.", "Spin–orbit coupling changes the gap by at most a third, and on average narrows the direct gaps by under a third of the least one, so the bands are taken not to be inverted by it. Its band edges weren't searched for again with spin–orbit coupling, so its gap with that may be too wide."]}, "run_times": {"relaxation_and_ground_state": ["r²SCAN+rVV10 single point (16 atoms, 24 k-points, spin-polarised): 4.0 min on 4 vCPUs (Intel Xeon).", "r²SCAN+rVV10 single point, 17 runs (spin-polarised): from 88 s (16 atoms, 120 k-points, light settings) to 26 min (32 atoms, 96 k-points) on 16 vCPUs (Intel Xeon), summing to 1.9 h.", "r²SCAN+rVV10 single point (32 atoms, 40 k-points, spin-polarised): 32 min on 32 vCPUs (Intel Xeon).", "r²SCAN+rVV10 relaxation, 3 runs (spin-polarised): from 7.1 min (16 atoms, 80 k-points, 7 steps) to 16 min (32 atoms, 24 k-points, 8 steps) on 16 vCPUs (Intel Xeon), summing to 37 min.", "r²SCAN+rVV10 single point with band energies, 3 runs (32 atoms, spin-polarised): from 1.7 min (12 k-points, bands at 11 k-points) to 14 min (40 k-points, bands at 105 k-points) on 16 vCPUs, summing to 27 min.", "r²SCAN+rVV10+SOC single point with band energies (32 atoms, 12 k-points, bands at 11 k-points): 60 min on 16 vCPUs (Intel Xeon).", "Together these used 80 vCPU-hours."]}}